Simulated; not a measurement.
{"formula": "Ca4CoSn8", "space_group": "Pmm2", "property": "Mössbauer parameters", "of": {"nucleus": "119Sn"}, "method": {"name": "r²SCAN", "program": "dft", "known_error": "In our tests its isomer shifts missed 27 measured ones by 0.12 mm/s on average, and its splittings were typically a quarter off, and too large for tin(II)."}, "notes": ["The parameters are for atoms at rest. Velocities are for the γ ray of 23.87 keV. The splitting has the sign of eQVzz, for the excited level's tabulated quadrupole moment Q of −132 mb (Stone, IAEA, INDC(NDS)-0833, 2021). A site's number counts its element's sites in the structure's order.", "The isomer shift is against CaSnO₃ or SnO₂, from the density at the nucleus by a straight line that is fitted to the measured shifts of 27 sites. How well it ranks similar crystals hasn't been tested.", "Spin–orbit coupling is left out, which can move the gradients at and beside Sn. In our tests it moved some heavy elements' by next to nothing, and Bi's in Bi₂Se₃ by over half.", "The remaining notes are on the crystal's structure and ground state.", "r²SCAN puts the magnetic metals Cr, Fe and Co too low in energy beside many of their compounds, so one that has been made can seem unstable, most of all where that element is among its competing phases."], "structure": {"cell": {"a": 4.522, "b": 4.644, "c": 16.159}, "sites": [["Ca", "1a", 0, 0, 0], ["Ca", "1b", 0, 0.5, 0.4898], ["Ca", "1c", 0.5, 0, 0.1789], ["Ca", "1d", 0.5, 0.5, 0.6942], ["Co", "1a", 0, 0, 0.7994], ["Sn", "1a", 0, 0, 0.3391], ["Sn", "1a", 0, 0, 0.6453], ["Sn", "1b", 0, 0.5, 0.1565], ["Sn", "1b", 0, 0.5, 0.8603], ["Sn", "1c", 0.5, 0, 0.5283], ["Sn", "1c", 0.5, 0, 0.8524], ["Sn", "1d", 0.5, 0.5, 0.0195], ["Sn", "1d", 0.5, 0.5, 0.3228]], "relaxed_in": "r²SCAN", "starting_structure": "a calculated one from the Alexandria database"}, "values": {"sites": {"Sn1": {"isomer_shift_mm_per_s": 2.55, "quadrupole_splitting_mm_per_s": 0.42, "Vzz_1e21_V_per_m2": -5.0, "asymmetry": 0.11, "Vzz_axis": "along c"}, "Sn2": {"isomer_shift_mm_per_s": 1.95, "quadrupole_splitting_mm_per_s": -0.78, "Vzz_1e21_V_per_m2": 9.25, "asymmetry": 0.29, "Vzz_axis": "along a"}, "Sn3": {"isomer_shift_mm_per_s": 2.32, "quadrupole_splitting_mm_per_s": 1.85, "Vzz_1e21_V_per_m2": -20.7, "asymmetry": 0.68, "Vzz_axis": "along b"}, "Sn4": {"isomer_shift_mm_per_s": 2.1, "quadrupole_splitting_mm_per_s": -2.16, "Vzz_1e21_V_per_m2": 24.6, "asymmetry": 0.62, "Vzz_axis": "along a"}, "Sn5": {"isomer_shift_mm_per_s": 2.28, "quadrupole_splitting_mm_per_s": 1.37, "Vzz_1e21_V_per_m2": -16.4, "asymmetry": 0.14, "Vzz_axis": "along b"}, "Sn6": {"isomer_shift_mm_per_s": 2.13, "quadrupole_splitting_mm_per_s": 2.54, "Vzz_1e21_V_per_m2": -28.4, "asymmetry": 0.71, "Vzz_axis": "along a"}, "Sn7": {"isomer_shift_mm_per_s": 2.27, "quadrupole_splitting_mm_per_s": 1.38, "Vzz_1e21_V_per_m2": -15.4, "asymmetry": 0.73, "Vzz_axis": "along b"}, "Sn8": {"isomer_shift_mm_per_s": 2.52, "quadrupole_splitting_mm_per_s": -0.38, "Vzz_1e21_V_per_m2": 4.28, "asymmetry": 0.65, "Vzz_axis": "along a"}}, "mean_isomer_shift_mm_per_s": 2.26}, "ground_state": {"method": "r²SCAN", "program": "dft", "energy_above_hull_meV_per_atom": 106, "magnetic_order": "none"}, "notes_on_the_results": {"notes": ["At Sn1, a coarser mesh of k-points changes the quadrupole splitting by 0.03 mm/s.", "At Sn8, a coarser mesh of k-points changes the quadrupole splitting by 0.03 mm/s.", "By Löwdin's projections, Sn3's valence shell holds 1.51 s and 2.79 p electrons, of which the p orbital along the axis of Vzz holds 1.15 electrons, and the two across it 0.82 each on average; Sn4's valence shell holds 1.47 s and 2.73 p electrons, of which the p orbital along the axis of Vzz holds 0.75 electrons, and the two across it 0.99 each on average; Sn6's valence shell holds 1.47 s and 2.73 p electrons, of which the p orbital along the axis of Vzz holds 1.01 electrons, and the two across it 0.86 each on average. These counts move charge from anions to cations, so they compare only between sites with like neighbours, and to about 0.03 electron. In our tests such counts followed large changes of a gradient, but not always those of about 10%. In a few test crystals an s electron was worth about +3.6 mm/s of shift, and a p electron −0.4."]}, "run_times": {"this_property": ["r²SCAN single point with electric field gradients, 2 runs (13 atoms): 34 s (256 k-points) and 44 s (594 k-points) on 16 vCPUs.", "r²SCAN single point (13 atoms, 256 k-points): 44 s on 16 vCPUs (Intel Xeon).", "Together these used 33 vCPU-minutes."]}}